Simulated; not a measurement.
{"formula": "TiNbVZn", "space_group": "P4mm", "property": "Bader charges", "method": {"name": "r²SCAN, with Bader's analysis of the density", "program": "our DFT code", "known_error": "In our tests on over 100 crystals, our DFT code's and VASP's mean charges of an element differed by 0.01 e in the median, and by about 0.3 e at most, in perchlorates, where our DFT code's match a calculation with all the electrons."}, "notes": ["A Bader charge is not an oxidation state: in a salt it's usually smaller, and in an alloy it also counts how the atoms share the space.", "Our own script averages the atoms' charges, and gives any maximum of the density on a bond between two like atoms of a non-metal or metalloid to those atoms.", "Electrons between the atoms, as in an electride, count as an atom's unless the density has a maximum there.", "The remaining notes are on the crystal's structure and ground state.", "r²SCAN can give a metal moments that are too large, or that the real one lacks, and can choose the wrong order."], "structure": {"cell": {"a": 3.245, "c": 5.947}, "sites": [["Ti", "1a", 0, 0, 0], ["Nb", "1a", 0, 0, 0.4832], ["V", "1b", 0.5, 0.5, 0.2486], ["Zn", "1b", 0.5, 0.5, 0.7527]], "relaxed_in": "r²SCAN", "starting_structure": "a calculated one from the Alexandria database"}, "values": {"mean_charges_e": {"Ti": 0.96, "Nb": 0.03, "V": -0.05, "Zn": -0.95}, "mean_basin_volumes_Å3": {"Ti": 12.1, "Nb": 18.3, "V": 14.6, "Zn": 17.7}}, "ground_state": {"method": "r²SCAN", "program": "our DFT code", "energy_above_hull_meV_per_atom": 90, "magnetic_order": "antiferromagnetic"}, "run_times": {"this_property": ["Our DFT code, r²SCAN single point with Bader charges (8 atoms, 1,728 k-points, spin-polarised): 57 s on 16 vCPUs (AMD EPYC)."]}}